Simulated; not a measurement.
{"formula": "La4PN2", "space_group": "Cmcm", "property": "plasma frequency and Fermi velocity", "method": {"name": "r²SCAN", "program": "The DFT code and BoltzTraP2 26.3.1", "known_error": "In our tests on 28 metals, its plasma frequencies missed the measured ones by 13% in the median and were mostly too high, most of all in the magnets Fe and FeSn, at 1.7 and 2.6 times the measured."}, "notes": ["BoltzTraP2 interpolated the bands from 339 irreducible k-points. The sums over the Fermi surface are at 300 K, without spin–orbit coupling. The plasma frequency is Drude's, unscreened. All electrons are taken to have one mean free path λ, which isn't calculated. Correlations that make electrons heavier are left out.", "These are the figures of the magnetic order that is given, and can change much with that order."], "caution": "The crystal's structure or ground state is in some doubt; see the notes after the results.", "values": {"plasma_frequency_eV": 2.41, "rms_fermi_velocity_1e5_m_per_s": 3.25, "resistivity_times_mean_free_path_1e-16_ohm_m2": 29.1, "lowest_plasma_frequency_eV": 1.65, "highest_plasma_frequency_eV": 3.17, "resistivity_times_mean_free_path_along_best_axis_1e-16_ohm_m2": 18.0, "resistivity_times_mean_free_path_along_worst_axis_1e-16_ohm_m2": 57.5, "spin_polarisation_of_current_percent": -30}, "structure": {"cell": {"a": 3.964, "b": 12.659, "c": 12.514}, "sites": [["La", "4a", 0, 0, 0], ["La", "4c", 0, 0.4278, 0.25], ["La", "8f", 0, 0.2724, 0.6122], ["P", "4c", 0, 0.0971, 0.25], ["N", "8f", 0, 0.3574, 0.0581]], "relaxed_in": "r²SCAN", "starting_structure": "a calculated one from the Alexandria database"}, "ground_state": {"method": "r²SCAN", "program": "dft", "energy_above_hull_meV_per_atom": 58, "magnetic_order": "ferromagnetic", "kind_of_order_is_decided_in_this_method": false}, "notes_on_the_results": {"notes": ["The plasma frequency is 3.17 eV along b, 2.17 along a and 1.65 along c, with a root mean square of 2.41.", "The resistivity times λ is 18.0 × 10⁻¹⁶ Ω m² along b, 33.1 along a and 57.5 along c, with a harmonic mean of 29.1.", "The mean plasma frequency is 1.43 eV for the majority spin and 1.94 eV for the minority spin, which add in squares. In these sums the two spins have 0.18 and 0.30 states per eV and atom, with root-mean-square velocities of 3.15 and 3.30 × 10⁵ m/s. With one relaxation time, the current's spin polarisation is 30%, in favour of the minority spin.", "The remaining notes are on the crystal's structure and ground state.", "The magnetic order is undecided, since no order with opposed spins was tried. DFT often gives a metal weak moments that the real one lacks, so this one's may not be real."]}, "run_times": {"this_property": ["r²SCAN single point with band energies, 5 runs (14 atoms, 324 k-points, spin-polarised): from 55 s (bands at 54 k-points) to 91 s (bands at 320 k-points) on 16 vCPUs (AMD EPYC), summing to 5.6 min.", "BoltzTraP2, band interpolation and Boltzmann transport, 3 runs (14 atoms, 14 bands): from 3 s (54 irreducible k-points) to 4 s (339 irreducible k-points) on 4 vCPUs (AMD EPYC), summing to 11 s.", "Together these used 90 vCPU-minutes."]}}